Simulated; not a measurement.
{"material": "amorphous Si₇₂Zr₂₀B₈ oxide", "family": "silicate glasses and oxynitrides", "design": {"base": "Si", "second": "B", "second_percent": 8, "third": "Zr", "third_percent": 20, "fourth": null, "fourth_percent": 0, "nitrogen": 0}, "nominal_atomic_percent": {"B": 2.7, "O": 66.22, "Si": 24.32, "Zr": 6.76}, "method": "One cell of this glass, which learned potentials quenched from the melt and DFT then relaxed. One cell's values scatter about the glass's. Springs kept the hot anions from pairing. So fast a quench leaves more disorder than a real glass has, and the composition may really crystallise or unmix. VASP then calculated the cells in r²SCAN+rVV10 at one k-point, without spin. A cell counts as relaxed if no force is over 0.15 eV/Å. A learned potential proposes how the ions follow a strain or a field, and directions in which it slides are pinned. That can leave one cell's modulus a fifth too high. The moduli are Voigt's averages, an upper bound. Neighbours are counted within 1.32 times the cation's usual distance to its three nearest anions, and their means are over the cations. The mean bond length averages each kind of bond's median. The formation energy is from the elements' crystals and molecules, whose runs had their own cutoff and k-meshes, with no correction. The electrons' responses are plain r²SCAN's. The spectrum is of independent electrons on a finer mesh, with the empty bands raised by HSE06's shift. Tauc's line is fitted where α is 30,000 to 200,000 per cm, and no gap is given where it ends well below the cells' lowest transitions. The index is at 633 nm, from ε∞ in a finite field, with that spectrum's dispersion.", "check_against_measurements": {"summary": "Against measurements on dense films and bulk glasses of oxides and oxynitrides, this method's mean error, and its root-mean-square error in a change, were: density 1% low and 5% (45 cases); Young's modulus 18% low and 21% (29 cases); index 1% high and 3% (34 cases); dielectric constant κ 3% low and 37% (76 cases); Tauc gap 13% low and 23% (31 cases, and 1 with no value). Over amorphous materials of all sorts, they were 1% high and 2% for 50 bond lengths, and 1% high and 13% for 53 coordination numbers. No formation energy or thermal conductivity was compared.", "properties": {"density": {"bar": "met", "least_change_taken_as_resolved": "12%"}, "Young's modulus": {"bar": "missed, with an error in a change of 21% (23% among films), against a bar of 11% and 64% for predicting no change", "least_change_taken_as_resolved": "26%"}, "refractive index": {"bar": "missed, with an error in a change of 4.1% among films, against a bar of 3.5% and 19% for predicting no change", "least_change_taken_as_resolved": "7%"}, "dielectric constant κ": {"bar": "missed, with an error in a change of 37% (45% among films), against a bar of 15% and 90% for predicting no change", "least_change_taken_as_resolved": "57%"}, "Tauc gap": {"bar": "missed, with an error in a change of 23%, against a bar of 9% and 39% for predicting no change", "least_change_taken_as_resolved": "26%"}, "mean bond length": {"bar": "missed, with an error in a change of 2.7% among films, against a bar of 2% and 22% for predicting no change", "least_change_taken_as_resolved": "4%"}, "mean coordination number": {"bar": "missed, with an error in a change of 13% (15% among films), against a bar of 10% and 69% for predicting no change", "least_change_taken_as_resolved": "17%"}}}, "atoms_in_the_cell": {"B": 2, "O": 65, "Si": 24, "Zr": 7}, "density_g_per_cm3": 2.572, "youngs_modulus_gpa": 52.507, "mean_coordination": 4.091, "mean_bond_length_angstrom": 1.708, "formation_energy_ev_per_atom": -3.037, "static_dielectric_constant": 4.883, "refractive_index": 1.551, "tauc_gap_ev": 5.863, "bulk_modulus_gpa": 27.659, "shear_modulus_gpa": 22.181, "electronic_dielectric_constant": 2.368, "hse06_gap_between_levels_at_gamma_ev": 6.002, "failures": [], "structure_from_the_learned_potential": {"cubic_cell_side_angstrom": 11.58, "positions_angstrom": {"B": [[2.981, 6.286, 9.006], [3.994, 4.063, 9.498]], "O": [[2.324, 2.791, 7.094], [6.164, 10.741, 6.733], [0.004, 3.626, 1.492], [10.011, 8.362, 8.846], [4.121, 0.815, 7.408], [5.629, 10.478, 0.93], [6.999, 6.098, 2.172], [8.518, 11.35, 1.338], [3.008, 5.008, 9.048], [1.551, 9.304, 3.129], [8.805, 6.169, 9.431], [4.894, 10.818, 4.448], [9.11, 4.503, 1.882], [2.754, 7.92, 0.674], [2.405, 1.461, 9.346], [5.878, 1.399, 5.507], [0.597, 8.526, 10.42], [4.371, 1.57, 3.309], [2.66, 3.393, 4.021], [8.467, 6.985, 6.93], [0.57, 10.253, 5.334], [9.45, 0.675, 4.06], [4.847, 8.024, 2.939], [5.641, 5.914, 8.065], [4.616, 9.149, 10.367], [1.617, 0.262, 7.113], [7.337, 4.038, 8.85], [9.71, 9.14, 11.402], [3.83, 3.51, 1.67], [10.409, 3.156, 3.785], [10.26, 1.773, 0.201], [7.485, 4.907, 11.376], [0.21, 1.309, 5.106], [8.082, 8.723, 2.157], [11.524, 1.193, 2.451], [7.109, 8.636, 11.334], [10.316, 1.53, 9.104], [10.966, 10.643, 9.597], [4.781, 3.517, 8.554], [2.305, 10.883, 10.905], [10.621, 11.49, 7.039], [9.508, 3.747, 10.206], [7.289, 8.279, 8.611], [8.592, 11.181, 8.613], [8.057, 1.459, 10.439], [6.524, 11.091, 10.328], [6.742, 0.496, 3.058], [7.213, 9.517, 4.473], [2.845, 7.513, 8.966], [8.966, 6.841, 0.632], [2.004, 6.444, 3.482], [6.565, 1.223, 8.204], [5.272, 3.999, 3.865], [5.298, 8.491, 5.841], [11.075, 5.642, 3.197], [1.271, 1.654, 0.158], [3.814, 1.372, 11.545], [0.769, 5.389, 5.539], [6.024, 2.399, 0.662], [4.086, 3.87, 10.804], [6.273, 4.001, 6.386], [4.024, 5.212, 5.814], [6.393, 6.219, 4.991], [0.023, 7.785, 4.638], [10.438, 9.761, 3.358]], "Si": [[0.221, 9.305, 4.069], [5.505, 4.861, 5.216], [4.498, 2.783, 0.384], [5.494, 0.713, 4.064], [5.872, 9.901, 5.368], [2.41, 0.896, 10.876], [10.726, 9.111, 10.116], [8.121, 5.555, 1.151], [8.271, 4.76, 9.962], [9.569, 2.157, 10.394], [2.626, 1.348, 7.746], [4.031, 3.152, 3.219], [8.491, 8.389, 0.589], [7.417, 0.421, 9.322], [0.017, 2.048, 1.075], [10.171, 11.579, 8.567], [0.549, 6.321, 4.227], [10.544, 4.253, 2.589], [0.364, 0.046, 6.121], [5.906, 9.702, 11.096], [5.659, 0.692, 6.964], [10.762, 1.567, 3.86], [8.721, 7.483, 8.475], [6.053, 4.351, 7.948]], "Zr": [[8.661, 10.644, 3.174], [2.324, 4.212, 5.742], [6.773, 0.526, 0.942], [6.485, 7.37, 7.035], [2.88, 7.967, 2.595], [6.641, 7.611, 3.377], [2.566, 8.941, 10.626]]}}, "structure_relaxed_by_dft": {"cubic_cell_side_angstrom": 11.53, "positions_angstrom": {"B": [[2.995, 6.226, 8.938], [4.012, 4.028, 9.431]], "O": [[2.328, 2.76, 7.091], [6.163, 10.712, 6.684], [0.01, 3.602, 1.501], [9.974, 8.359, 8.793], [4.095, 0.757, 7.428], [5.597, 10.414, 0.931], [6.933, 6.042, 2.121], [8.458, 11.323, 1.338], [3.002, 4.948, 8.982], [1.514, 9.265, 3.042], [8.791, 6.154, 9.353], [4.812, 10.764, 4.442], [9.047, 4.446, 1.848], [2.798, 7.841, 0.642], [2.394, 1.449, 9.354], [5.779, 1.419, 5.484], [0.63, 8.471, 10.344], [4.316, 1.561, 3.264], [2.603, 3.378, 4.019], [8.407, 6.992, 6.865], [0.612, 10.233, 5.266], [9.37, 0.678, 4.091], [4.83, 8.015, 2.975], [5.615, 5.86, 8.071], [4.637, 9.102, 10.265], [1.59, 0.242, 7.129], [7.359, 3.993, 8.764], [9.72, 9.097, 11.371], [3.778, 3.519, 1.647], [10.331, 3.155, 3.783], [10.277, 1.738, 0.168], [7.446, 4.885, 11.274], [0.193, 1.335, 5.126], [8.061, 8.688, 2.147], [11.447, 1.175, 2.476], [7.115, 8.609, 11.268], [10.283, 1.532, 9.021], [10.952, 10.617, 9.569], [4.781, 3.452, 8.485], [2.356, 10.819, 10.923], [10.56, 11.377, 6.99], [9.522, 3.754, 10.162], [7.248, 8.259, 8.585], [8.558, 11.121, 8.602], [8.041, 1.494, 10.387], [6.496, 11.076, 10.299], [6.681, 0.468, 3.064], [7.125, 9.429, 4.475], [2.87, 7.455, 8.895], [8.94, 6.793, 0.628], [1.982, 6.419, 3.467], [6.545, 1.243, 8.163], [5.211, 3.996, 3.832], [5.157, 8.479, 5.917], [10.992, 5.636, 3.17], [1.344, 1.632, 0.248], [3.89, 1.381, 11.487], [0.716, 5.375, 5.526], [6.047, 2.461, 0.729], [4.159, 3.89, 10.74], [6.262, 3.994, 6.326], [3.978, 5.185, 5.804], [6.323, 6.224, 4.969], [0.004, 7.772, 4.611], [10.362, 9.744, 3.343]], "Si": [[0.209, 9.28, 4.021], [5.454, 4.851, 5.184], [4.522, 2.818, 0.39], [5.417, 0.704, 4.049], [5.782, 9.836, 5.361], [2.459, 0.883, 10.88], [10.711, 9.078, 10.066], [8.072, 5.507, 1.113], [8.268, 4.741, 9.879], [9.569, 2.158, 10.333], [2.611, 1.32, 7.755], [3.965, 3.145, 3.197], [8.486, 8.35, 0.584], [7.393, 0.446, 9.286], [0.045, 2.019, 1.097], [10.135, 11.517, 8.521], [0.52, 6.302, 4.206], [10.48, 4.233, 2.574], [0.366, 0.04, 6.099], [5.899, 9.663, 11.039], [5.624, 0.695, 6.942], [10.686, 1.569, 3.88], [8.689, 7.476, 8.409], [6.05, 4.304, 7.897]], "Zr": [[8.578, 10.615, 3.181], [2.27, 4.19, 5.748], [6.716, 0.547, 0.937], [6.412, 7.352, 7.033], [2.871, 7.934, 2.57], [6.633, 7.559, 3.339], [2.597, 8.886, 10.556]]}}, "run_times": ["melt and quench on the learned potential PET-MAD-S 1.6 (with VASP's single points, to correct its pressure), 6 runs (98 to 100 atoms): 2,678 to 8,855 s each on 4 vCPUs (AMD EPYC, Intel Xeon).", "r²SCAN+rVV10 relaxation in VASP, 6 runs (98 to 100 atoms): 296 to 762 s each on 16 vCPUs (AMD EPYC, Intel Xeon).", "r²SCAN response to a field in VASP, 4 runs (98 to 100 atoms): 759 to 3,387 s each on 16 vCPUs (AMD EPYC, Intel Xeon).", "r²SCAN+rVV10 force constants in VASP, 4 runs (98 to 100 atoms): 410 to 549 s each on 16 vCPUs (AMD EPYC).", "r²SCAN+rVV10 elastic constants in VASP, 5 runs (98 to 100 atoms): 665 to 994 s each on 16 vCPUs (AMD EPYC, Intel Xeon).", "HSE06 levels in VASP, 4 runs (98 to 100 atoms): 159 to 238 s each on 16 vCPUs (AMD EPYC, Intel Xeon).", "r²SCAN optical spectrum in VASP, 4 runs (98 to 100 atoms): 718 to 1,317 s each on 16 vCPUs (AMD EPYC).", "r²SCAN response to a field in VASP (again, by damped steps, as the Born charges had missed their sum rule) (98 atoms): 1,080 s on 16 vCPUs (Intel Xeon).", "r²SCAN+rVV10 elastic constants in VASP, with no result: 1,149 s on 16 vCPUs (AMD EPYC)."]}